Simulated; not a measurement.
{"property": "XPS core-level shifts at a defect", "host": "wurtzite BeO", "formula": "BeO", "space_group": "P6_3mc", "defect": "B on a site of Be", "symbol": "B_Be(-1)", "charge": -1, "series": ["Core-level shifts of B in wurtzite BeO", "Core-level shifts of the host's atoms around a guest on a site of Be in wurtzite BeO"], "method": "Every value is calculated by DFT, and not measured, in the plane-wave PAW program VASP 6.6.1. The cell has 224 sites, on a lattice from r²SCAN in our DFT code, with one mean-value k-point, a cutoff of 410 eV and the PAW files B_GW, Be_GW and O. The start is the lowest state of this charge in an earlier search of many sites, shapes and spins, in r²SCAN and HSE06. Its relaxation is in the meta-GGA r²SCAN, as a closed shell. That state's bonds, charges and core levels are used to choose at most three atoms, within 5.5 Å of the defect. On that structure, r²SCAN, the screened hybrid HSE06 and the GGA PBEsol give each one's binding energy as the difference of two total energies (ΔSCF), without and with a whole core hole. Its electron leaves the cell, the valence electrons relax, and the atoms and the other core electrons are held. The hole has no spin, and there is no spin–orbit coupling. Such an energy holds a constant of the PAW file, so only its shift is given, from a reference in the same supercell. Our own code aligns each cell with the perfect one by its far atoms' core levels, and takes out the potential of a charged defect's images, as Kumagai and Oba's point charges (Phys. Rev. B 89, 195205) in the crystal's calculated static permittivity. Bader charges are from critic2, with the smooth valence density summed in the whole density's basins, so they can differ from all-electron ones. The warm-ups start from neutral atoms' density, which in a charged cell draws a harmless warning from VASP's mixer (BRMIX).", "definitions": "A positive shift is to a higher binding energy. It's that between two peaks of one sample, with one Fermi level, in the limit of few defects. A defect that moves the Fermi level also moves all the peaks together, which isn't counted. A charged defect's own potential is counted, with no screening by free carriers or by a nearby defect of the other sign. The initial-state part is from the Kohn–Sham core level in the ground state, and the screening part is the rest, which is negative where the electrons screen the hole better than at the reference. The final state is the one that an SCF with a closed shell reached, and there are no satellites, widths or intensities. Few atoms lie beside a dilute defect, so a shift doesn't show that its peak could be seen. A small v is a vacancy.", "lab_check": "This method missed its lab check, whose mark was a mean miss of 25%. On 36 shifts of a host's atom with one or two known bonds changed, r²SCAN's mean miss was 0.63 eV, or 56% of the measured shifts' mean size (59% in HSE06 and 52% in PBEsol). Of the 34 that were measured at 0.3 eV or more, it gave 33 the right sign and 1 almost no shift, but it gave the smaller shift of Si–H in silicon the wrong sign. All are lines of O, C, Si, Ge or As, so no metal's line was checked, and none was measured at a lone defect in a bulk crystal. They are of the same bond at a surface, at an interface or in a film, where its strain, screening and charge differ. Our shift was too large in 13 of the 14 where our defect was charged (mostly O–H), and too small in 15 of the 22 where it was neutral. On 6 shifts between two forms of a guest, mostly in heavily doped or implanted samples, r²SCAN's mean miss was 2.55 eV (89%), with every sign right. Most of that miss is from two shifts in SiO₂ between forms of opposite charge, which it made about 2.5 times too large.", "known_error": "In our tests in r²SCAN, a cell about twice as large moved 35 shifts at 16 charged defects by a mean 0.02 eV (1.5% of their mean size) and at most 0.08, and 12 shifts at 6 neutral ones by a mean 0.04 eV (6%) and at most 0.15, at a deep defect in silicon. A cutoff of 600 eV with harder PAW files for the light elements moved 20 shifts by a mean 0.01 eV (0.7%). Like atoms' core levels in the perfect cells differ by up to 0.04 eV, and mostly by under 0.01, so a shift of under 0.1 eV means little. Searching 61 defects again, with three times the random moves, found a lower state at 7 of their 183 stable charges (4%).", "notes": ["In our test on one pair of gas molecules, the frozen core of this PAW file for B made the B 1s shift 7% larger than all-electron ΔSCF's in PySCF.", "For Be 1s, r²SCAN's initial-state shifts are rough, and so are its screening parts. The whole shifts aren't affected."], "lines": [{"line": "B 1s", "atom": "B1", "which": "the defect's own B", "neighbours_in_r²SCAN": "3 O at 1.53 to 1.56 Å and 2 Be at 1.84 to 1.85 Å", "Bader_charge_in_r²SCAN_e": 0.85, "against": "the line of B_Be(+1) in the same crystal", "shift_eV": {"r²SCAN": -4.78, "HSE06": -4.74, "PBEsol": -4.49}, "agreement_between_methods": "The three methods agree on the sign. They span 0.29 eV, or 6% of their mean size.", "parts_in_r²SCAN_eV": {"initial_state": -4.22, "screening": -0.56}, "alignment_and_images_included_in_r²SCAN_eV": -0.99, "reference_sites_in_r²SCAN": [{"neighbours": "4 O at 1.51 Å", "Bader_charge_e": 2.37}]}, {"line": "Be 1s", "atom": "Be5", "which": "the Be whose bonds the defect changes most, or one of several such, which is on or near a site of its own, 1.8 Å from the nearest part of the defect", "neighbours_in_r²SCAN": "4 O at 1.64 to 1.94 Å, 1 B at 1.84 Å and 1 Be at 2.10 Å", "Bader_charge_in_r²SCAN_e": 1.7, "against": "the line of Be in the perfect crystal", "shift_eV": {"r²SCAN": -1.39, "HSE06": -1.33, "PBEsol": -1.36}, "agreement_between_methods": "The three methods agree on the sign. They span 0.06 eV, or 4% of their mean size.", "alignment_and_images_included_in_r²SCAN_eV": -0.47, "reference_sites_in_r²SCAN": [{"neighbours": "4 O at 1.64 to 1.65 Å", "Bader_charge_e": 1.72}]}, {"line": "O 1s", "atom": "O3", "which": "the O whose bonds the defect changes most, or one of several such, which is on or near a site of its own, 1.5 Å from the nearest part of the defect", "neighbours_in_r²SCAN": "1 B at 1.53 Å and 3 Be at 1.62 to 1.81 Å", "Bader_charge_in_r²SCAN_e": -1.68, "against": "the line of O in the perfect crystal", "shift_eV": {"r²SCAN": -0.61, "HSE06": -0.61, "PBEsol": -0.57}, "agreement_between_methods": "The three methods agree on the sign. They span 0.04 eV, or 7% of their mean size.", "parts_in_r²SCAN_eV": {"initial_state": -0.27, "screening": -0.34}, "alignment_and_images_included_in_r²SCAN_eV": -0.47, "reference_sites_in_r²SCAN": [{"neighbours": "4 Be at 1.64 to 1.65 Å", "Bader_charge_e": -1.72}]}], "structure_in_r²SCAN": {"shape": "One B lies 0.79 Å from a 4-fold site of Be, with 3 O at 1.53 to 1.56 Å and 2 Be at 1.84 to 1.85 Å. Of the host's other atoms, these have drawn together: Be–Be from 2.69 to 2.10 Å.", "largest_force_eV_per_Å": 0.03, "triplet_above_the_closed_shell_at_this_structure_and_k_point_eV": 4.96, "nearest_and_most_shifted_atoms": {"columns": "atom, x, y and z (Å from the defect's middle), Bader charge (e), and initial-state shift (eV; B 1s, Be 1s and O 1s) from its own site in the perfect crystal, or for one of the defect's own atoms from its reference", "rows": ["B1 0.000 0.000 0.000 +0.85 -4.22", "O2 -0.772 1.075 -0.770 -1.68 -0.26", "O3 0.544 -1.206 -0.771 -1.68 -0.27", "O4 -0.616 -0.356 1.390 -1.70 +0.15", "Be5 1.837 -0.151 -0.076 +1.70 -0.89", "Be6 0.787 1.668 -0.076 +1.70 -0.89", "Be7 0.730 -1.153 2.012 +1.72 -0.27", "Be8 -0.633 1.210 2.011 +1.72 -0.27", "O9 2.094 -0.380 1.550 -1.73 -0.64", "O10 0.718 2.004 1.551 -1.73 -0.64", "O11 -2.178 -1.258 -0.791 -1.68 -2.10", "O12 2.199 1.270 -0.808 -1.74 -1.01", "Be13 -0.684 1.132 -2.395 +1.72 -0.54", "Be14 0.638 -1.159 -2.396 +1.72 -0.53", "Be15 -2.033 1.905 -0.197 +1.72 -0.49", "Be16 0.631 -2.714 -0.198 +1.72 -0.49", "Be17 -2.035 -1.175 -2.343 +1.72 -0.97", "Be18 -3.353 -0.414 -0.229 +1.72 -1.00", "Be19 -2.036 -2.699 -0.228 +1.72 -1.00", "O20 3.371 -1.147 -0.722 -1.72 -0.97", "O21 0.691 3.494 -0.719 -1.72 -0.97"]}, "references": {"B_Be(+1)": "One B lies on a 4-fold site of Be, with 4 O at 1.51 Å."}, "primitive_cell_Å": ["2.6907 0.0000 0.0000", "-1.3454 2.3303 0.0000", "0.0000 0.0000 4.3706"], "supercell_matrix": [[-3, -5, 1], [-5, -3, -1], [4, 1, -2]], "nearest_image_Å": 12.5}, "run_times": ["r²SCAN relaxation in VASP, with core levels and a triplet's single point, 2 runs (224 atoms): 412 to 548 s each on 16 vCPUs (AMD EPYC, Intel Xeon).", "r²SCAN relaxation of the perfect cell in VASP, with core levels (224 atoms): 248 s on 16 vCPUs (AMD EPYC).", "r²SCAN single point in VASP, and its Bader charges in critic2, 3 runs (224 atoms): 194 to 473 s each on 16 vCPUs (AMD EPYC).", "r²SCAN single points without a core hole and with each, in VASP, from a semilocal warm-up, 4 runs (224 atoms): 400 to 1,036 s each on 16 vCPUs (AMD EPYC, Intel Xeon).", "HSE06 single point without a core hole, in VASP, from a semilocal warm-up, 3 runs (224 atoms): 749 to 887 s each on 16 vCPUs (AMD EPYC, Intel Xeon).", "HSE06 single point with a core hole, in VASP, from a semilocal warm-up, 6 runs (224 atoms): 625 to 1,099 s each on 16 vCPUs (AMD EPYC, Intel Xeon).", "PBEsol single points without a core hole and with each, in VASP, from a semilocal warm-up, 4 runs (224 atoms): 211 to 308 s each on 16 vCPUs (AMD EPYC).", "PBEsol single point without a core hole, in VASP, from a semilocal warm-up (224 atoms): 63 s on 16 vCPUs (AMD EPYC)."]}